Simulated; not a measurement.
{"formula": "NiGeTe", "space_group": "P2_1/c", "property": "band gap", "method": {"name": "HSE06, without phonons or spin–orbit coupling, but for the values that name the coupling", "program": "dft", "known_error": "In our tests HSE06 closed several narrow gaps, of up to 0.3 eV, and an optical one of 0.75 eV. A zero can also be false where the real crystal has a lower symmetry."}, "notes": ["The calculation keeps the crystal's symmetry, so it could miss a gap that needs orbitals or charges to order, or atoms to pair."], "values": {"band_gap_eV": 0.0, "band_gap_with_spin_orbit_eV": 0.0}, "structure": {"cell": {"a": 6.277, "b": 6.08, "c": 6.236, "beta": 106.08}, "sites": [["Ni", "4e", 0.2378, 0.0141, 0.2526], ["Ge", "4e", 0.1279, 0.1413, 0.8732], ["Te", "4e", 0.3447, 0.6311, 0.1557]], "relaxed_in": "r²SCAN", "starting_structure": "a calculated one from the Alexandria database"}, "ground_state": {"method": "r²SCAN", "program": "dft", "energy_above_hull_meV_per_atom": 33, "band_gap_eV": 0.0, "band_gap_with_spin_orbit_eV": 0.0, "magnetic_order": "none"}, "notes_on_the_results": {"notes": ["When HSE06 is made self-consistent with spin–orbit coupling, any gap is still under 0.05 eV.", "The remaining notes are on the crystal's structure and ground state.", "Another structure of this formula, one built by analogy in space group Pbca, lies 7 meV per atom below the crystal."]}, "run_times": {"this_property": ["HSE06 single point with band energies (12 atoms, 72 k-points, bands at 10 k-points): 48 s on 16 vCPUs (Intel Xeon).", "HSE06 single point (12 atoms, 72 k-points): 40 s on 16 vCPUs (Intel Xeon).", "HSE06+SOC single point with band energies (12 atoms, 72 k-points, bands at 3 k-points): 3.1 min on 32 vCPUs (AMD EPYC).", "Together these used 2.1 vCPU-hours."]}}